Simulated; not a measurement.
{"formula": "Cr2TiS4", "space_group": "C2/m", "property": "electric field gradients and quadrupole couplings", "method": {"name": "r²SCAN", "program": "dft", "known_error": "In our tests on 74 crystals, none a known magnet or with a U, 83 quadrupole couplings lay typically 10% from the measured ones, but small ones can be far off, and in four salts with nearly degenerate d orbitals Fe's Mössbauer splittings were mostly 1.6 to 3 times too large."}, "notes": ["The gradients are for atoms at rest. Vzz is the tensor's principal value of largest size. A coupling is the size of eQVzz/h, for the isotope's tabulated quadrupole moment Q (Stone, IAEA, INDC(NDS)-0833, 2021). A site's number counts its element's sites in the structure's order.", "The gradients are those of the magnetic state, whose order, uneven filling of the orbitals or slight distortion can give a site a gradient or an asymmetry that the structure's symmetry forbids. Where it makes a site's atoms differ, the largest is given. An NQR line leaves out the hyperfine field of that order, which would split it.", "The remaining notes are on the crystal's structure and ground state.", "r²SCAN can give a metal moments that are too large, or that the real one lacks, and can choose the wrong order."], "caution": "Some of these results are doubtful; see the notes after them.", "values": {"sites": {"Cr": {"Vzz_1e21_V_per_m2": -0.83, "asymmetry": 0.05, "isotope": "53Cr", "quadrupole_coupling_size_MHz": 3.0, "highest_NQR_line_MHz": 1.5}, "Ti": {"Vzz_1e21_V_per_m2": -2.69, "asymmetry": 0.73, "Vzz_axis": "towards a neighbouring S", "isotope": "49Ti", "quadrupole_coupling_size_MHz": 16.1, "highest_NQR_line_MHz": 3.24}, "S1": {"Vzz_1e21_V_per_m2": 0.91, "asymmetry": 0.99, "isotope": "33S", "quadrupole_coupling_size_MHz": 1.53, "highest_NQR_line_MHz": 0.882}, "S2": {"Vzz_1e21_V_per_m2": -0.89, "asymmetry": 1.0, "isotope": "33S", "quadrupole_coupling_size_MHz": 1.49, "highest_NQR_line_MHz": 0.859}}}, "structure": {"cell": {"a": 13.012, "b": 3.469, "c": 6.141, "beta": 117.68}, "sites": [["Cr", "4i", 0.2639, 0, 0.2781], ["Ti", "2a", 0, 0, 0], ["S", "4i", 0.1292, 0, 0.4477], ["S", "4i", 0.3649, 0, 0.0245]], "relaxed_in": "r²SCAN", "starting_structure": "a calculated one from the Materials Project"}, "ground_state": {"method": "r²SCAN", "program": "dft", "energy_above_hull_meV_per_atom": 10, "magnetic_order": "ferromagnetic", "kind_of_order_is_decided_in_this_method": false}, "notes_on_the_results": {"notes": ["At Cr, S1 and S2, a coarser mesh of k-points may change the gradient by up to a quarter, or by 0.04 × 10²¹ V/m² where it is small.", "Where the asymmetry is near 1, Vzz's sign and axis say little.", "The remaining notes are on the crystal's structure and ground state.", "The magnetic order is undecided, since the lowest states are too close to rank with confidence.", "The gap depends on the order: in r²SCAN and on the same k-points, another state, with opposed spins and no net moment, has a gap of 0.24 eV.", "A non-collinear magnetic order, of which none was calculated, is likely to be lower.", "The ground state's bands, in r²SCAN, touch or overlap only slightly, and that functional can close a real gap."]}, "run_times": {"this_property": ["r²SCAN single point with electric field gradients, 2 runs (7 atoms, spin-polarised): 41 s (1,536 k-points) and 95 s (3,645 k-points) on 16 vCPUs (AMD EPYC)."]}}